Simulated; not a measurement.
{"formula": "Y2Ni2Ir", "space_group": "C2/c", "property": "Mössbauer parameters", "of": {"nucleus": "193Ir"}, "method": {"name": "r²SCAN", "program": "dft", "known_error": "These runs use's own PAW data, which differ from the ground state's."}, "notes": ["Spin–orbit coupling is left out, which can move the gradients at and beside Ir. In our tests it moved some heavy elements' by next to nothing, and Bi's in Bi₂Se₃ by over half."], "structure": {"cell": {"a": 8.76, "b": 5.274, "c": 7.96, "beta": 103.69}, "sites": [["Y", "8f", 0.1502, 0.1292, 0.1522], ["Ni", "8f", 0.1286, 0.3751, 0.4995], ["Ir", "4e", 0, 0.6565, 0.25]], "relaxed_in": "r²SCAN", "starting_structure": "a calculated one from the Alexandria database"}, "values": {"sites": {"Ir": {"isomer_shift_mm_per_s": 1.52, "quadrupole_splitting_mm_per_s": -2.35, "Vzz_1e21_V_per_m2": -15.2, "asymmetry": 0.12, "Vzz_axis": "at 14° to its shortest bond (to Ni)"}}}, "ground_state": {"method": "r²SCAN", "program": "dft", "energy_above_hull_meV_per_atom": 38, "magnetic_order": "none"}, "notes_on_the_results": {"notes": ["The parameters are for atoms at rest. Velocities are for the γ ray of 73 keV. The splitting has the sign of eQVzz, for the ground level's tabulated quadrupole moment Q of +751 mb (Stone, IAEA, INDC(NDS)-0833, 2021).", "By Löwdin's projections in the DFT code, Ir's d orbitals hold 8.16 electrons, and dxy + dx²−y² − (dxz + dyz)/2 − dz² is +0.11, with z along the axis of Vzz. These counts move charge from anions to cations, so they compare only between sites with like neighbours, and to about 0.03 electron. A positive imbalance makes Vzz more positive, but uneven p orbitals, which aren't counted, often outweigh it.", "The isomer shift is against Ir metal, from the density at the nucleus by a straight line that is fitted to the measured shifts of 7 sites. So few sites make the known error itself unsure, and five of them are complex ions, which we calculated in salts of our own choice."]}, "run_times": {"this_property": ["r²SCAN single point with electric field gradients (10 atoms, 2,304 k-points): 2.4 min on 16 vCPUs (Intel Xeon).", "r²SCAN single point with electric field gradients on a coarser k-mesh as a check (10 atoms, 1,152 k-points): 3.4 min on 4 vCPUs (Intel Xeon).", "r²SCAN single point (10 atoms, 576 k-points): 22 s on 16 vCPUs (AMD EPYC).", "Together these used 57 vCPU-minutes."]}}